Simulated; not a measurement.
{"formula": "Sc5Ni2", "space_group": "Ibam", "property": "relaxed structure and formation energy", "method": {"name": "r²SCAN", "program": "dft", "known_error": "On alloys and other crystals with few anions or none in our tests, it missed measured formation enthalpies by 0.05 eV per atom and volumes by 1.5% on average. Its competing phases and elements may have used any of our builds. Put on one zero, their energies agreed within 0.13 meV per atom in nine of ten, but about one magnetic run in fifty ended in another state."}, "notes": ["A learned potential took the relaxation's first steps, and DFT finished it. No distortion of lower symmetry was looked for, except any that an order of spins or orbitals brings, so the crystal may be unstable against one.", "The hull is built from a list of measured and predicted phases of these elements, in the same method. Most of those were relaxed by a learned potential and then loosely by DFT, which in a few left the potential's cell as it was.", "In our tests the cohesive energies of 22 transition metals missed by 0.4 eV per atom on average, and a compound carries its elements' errors in proportion.", "The states at the Fermi level are averaged over about 0.1 eV.", "A label such as Sc1 counts that element's sites, in the structure's order.", "The formation energy is relative to hcp Sc (ferromagnetic in r²SCAN, unlike the real metal; the moments lower that metal by about 40 meV per Sc atom) and ferromagnetic fcc Ni."], "structure": {"cell": {"a": 6.284, "b": 13.823, "c": 6.23}, "sites": [["Sc", "4a", 0, 0, 0.25], ["Sc", "8g", 0, 0.2233, 0.25], ["Sc", "8j", 0.131, 0.4094, 0], ["Ni", "8j", 0.2464, 0.1252, 0]], "relaxed_in": "r²SCAN", "before_relaxation": {"source": "a calculated one from the Alexandria database", "space_group": "Ibam", "cell": {"a": 6.342, "b": 13.848, "c": 6.233}, "sites": [["Sc", "4a", 0, 0, 0.25], ["Sc", "8g", 0, 0.2237, 0.25], ["Sc", "8j", 0.1331, 0.4098, 0], ["Ni", "8j", 0.247, 0.1242, 0]]}}, "values": {"formation_energy_eV_per_atom": -0.255, "energy_above_hull_meV_per_atom": 36, "cohesive_energy_eV_per_atom": 4.46, "band_gap_eV": 0.0, "states_at_fermi_level_per_eV_per_atom": 0.89, "unenhanced_sommerfeld_coefficient_mJ_per_K2_per_mol_of_atoms": 2.11, "density_g_per_cm3": 4.2, "volume_Å3_per_atom": 19.33, "magnetic_order": "none", "dimensions_of_bonding": 3, "is_polar": false, "nearest_neighbours_Å": {"Sc–Ni": 2.46}, "neighbours": {"Sc1": "4 Ni at 2.80 Å and 8 Sc (4 at 3.06, 2 at 3.09 and 2 at 3.12 Å) [distorted cuboctahedron]", "Sc2": "4 Ni (2 at 2.58 and 2 at 3.06 Å, the nearest two 117° apart) and 9 Sc at 3.09 to 3.34 Å", "Sc3": "4 Ni (1 at 2.46, 1 at 3.08 and 2 at 3.24 Å) and 9 Sc at 3.00 to 3.52 Å", "Ni": "8 Sc at 2.46 to 3.08 Å"}, "lowest_mixture_of_other_formulas": [{"formula": "Sc3Ni", "space_group": "Pnma", "share_of_atoms": 0.571, "formation_energy_eV_per_atom": -0.257, "structure_is_by_analogy": true}, {"formula": "Sc2Ni", "space_group": "Pnma", "share_of_atoms": 0.429, "formation_energy_eV_per_atom": -0.337, "structure_is_by_analogy": true}], "energy_above_that_mixture_meV_per_atom": 36}, "notes_on_the_results": {"notes": ["Another structure of this formula, one from Alexandria in space group C2/c, lies 26 meV per atom below the crystal. That structure has a formation energy of −0.281 eV per atom and 20.1 Å³ per atom, and is listed with 14 atoms in its primitive cell. On its own mesh of k-points, that structure's gap is zero in r²SCAN.", "No lower state came from starting with parallel or opposed spins."]}, "run_times": {"relaxation_and_ground_state": ["The learned potential PET-OMat, first guess at the structure, which DFT may not use (14 atoms): 8 s on 4 vCPUs (AMD EPYC).", "r²SCAN single point, 2 runs (14 atoms): 25 s (128 k-points, light settings) and 43 s (32 k-points, spin-polarised) on 4 vCPUs (Intel Xeon).", "r²SCAN single point, 17 runs: from 11 s to 62 s (both of those: 14 atoms, 128 k-points, spin-polarised, light settings) on 16 vCPUs (Intel Xeon), summing to 7.1 min.", "r²SCAN relaxation (14 atoms, 147 k-points, 5 steps): 18 s on 16 vCPUs (Intel Xeon).", "r²SCAN single point with band energies (14 atoms, 200 k-points, bands at 169 k-points): 36 s on 16 vCPUs (Intel Xeon).", "Together these used 2.2 vCPU-hours."]}}